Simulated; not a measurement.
{"formula": "RbSnVBr6", "space_group": "P312", "property": "effective masses", "method": {"name": "r²SCAN+U+rVV10 without spin–orbit coupling or phonons, as the bare bands' conductivity masses, averaged over each edge's carriers at 300 K", "program": "The DFT code and BoltzTraP2 26.3.1"}, "notes": ["A carrier's mass is the harmonic mean over directions.", "The distance to the next band is the least at one k-point, among the states within 0.1 eV of the edge.", "Spin–orbit coupling on its heavy atoms can change the masses markedly.", "The moments are held in their order, which a real crystal may have lost at 300 K. Another order, even of nearly the same energy, can halve or double a heavy mass.", "Values are capped at 50 mₑ. A heavier mass is only rough, and the interpolation's noise can make it far too light.", "These masses can depend strongly on the U, and with the same U two codes differed by a quarter in one of our tests. Real carriers in such a crystal may hop as small polarons, which are left out.", "The remaining notes are on the crystal's structure and ground state.", "In our tests on five chlorides and bromides, the gap in r²SCAN with a U was up to 1.5 eV too narrow.", "r²SCAN+U+rVV10 can choose the wrong magnetic order, or give one to a crystal that really has none."], "caution": "Some of these results are doubtful; see the notes after them.", "values": {"electron_mass_mₑ": 49, "electron_masses_by_direction_mₑ": {"in the ab plane": 33, "along c": "over 50"}, "electron_density_of_states_mass_mₑ": 14, "effective_density_of_conduction_states_at_300_K_per_cm3": 1.3e+21, "distance_to_the_next_conduction_band_of_its_spin_eV": 2.3, "hole_mass_mₑ": 15, "hole_masses_by_direction_mₑ": {"in the ab plane": 10, "along c": "over 50"}, "hole_density_of_states_mass_mₑ": 17, "effective_density_of_valence_states_at_300_K_per_cm3": 1.8e+21, "distance_to_the_next_valence_band_of_its_spin_eV": 0.13}, "structure": {"cell": {"a": 7.026, "c": 7.392}, "sites": [["Rb", "1a", 0, 0, 0], ["Sn", "1d", "1/3", "2/3", 0.5], ["V", "1f", "2/3", "1/3", 0.5], ["Br", "6l", 0.376, 0.0221, 0.7065]], "relaxed_in": "r²SCAN+U+rVV10 (U = 1 eV on V)", "starting_structure": "a calculated one from the Alexandria database"}, "ground_state": {"method": "r²SCAN+U+rVV10", "program": "dft", "energy_above_hull_meV_per_atom": 73, "magnetic_order": "antiferromagnetic", "kind_of_order_is_decided_in_this_method": false}, "notes_on_the_results": {"notes": ["Electrons: 32.7 mₑ in the ab plane and 2800 along c, with a harmonic mean of 48.8. Their density-of-states mass, with all bands and valleys, is 13.7 mₑ. At the edge's own wavevector, the next band of its spin lies 2.33 eV higher. Among the states within 0.1 eV of the edge, that vertical distance falls to about 2.30 eV.", "Holes: 10.4 mₑ in the ab plane and 1400 along c, with a harmonic mean of 15.5. Their density-of-states mass, with all bands and valleys, is 17.4 mₑ. At the edge's own wavevector, the next band of its spin lies 0.18 eV lower. Among the states within 0.1 eV of the edge, that vertical distance falls to about 0.13 eV.", "The magnetic cell is twice as large as the crystal's primitive cell. That folds the bands, so the next band can be the same one, brought from another wavevector.", "The remaining notes are on the crystal's structure and ground state.", "The magnetic order is undecided, since the lowest states are too close to rank with confidence.", "The gap depends on the order: in r²SCAN+U+rVV10 and on the same k-points, another state, with a net moment of 2.0 μB per formula unit, has a gap that is 0.11 eV narrower."], "on_the_method": {"known_error": "We have no test on magnets or on bands as narrow as its electrons' and holes', whose masses depend strongly on the functional and the U, and whose real carriers often hop as small polarons."}}, "run_times": {"this_property": ["r²SCAN+U+rVV10 single point with band energies, 5 runs (18 atoms, 75 k-points, spin-polarised): from 14 s (bands at 17 k-points) to 5.1 min (bands at 320 k-points) on 16 vCPUs, summing to 12 min.", "BoltzTraP2, band interpolation and Boltzmann transport (18 atoms, 10 bands, 72 irreducible k-points): 2 s on 4 vCPUs (AMD EPYC).", "Together these used 3.2 vCPU-hours."]}}